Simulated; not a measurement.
{"series": "ZrO2 with 2n La on cation sites and n anion vacancies, in a cell of 32 formula units, as a (001) film at -2% strain", "what_changes": "the number n", "about": "These values are gathered from the members' own records, and the series may have further members that aren't given here. A pair of members is compared in the methods that have both. The methods disagree on it if two put it in opposite orders, each by more than any stated margin, and it's otherwise too close to tell if one is within that margin. Signs are counted likewise. A percentage is null where the mean size is within the margin. Agreement between methods doesn't show that they're right.", "quantities": [{"quantity": "the monoclinic (P2₁/c) phase's energy over that of the polar phase in the film's named orientation, in meV per formula unit", "methods_and_checks": ["DFT, from structures that the learned potential PET-MAD proposed. Each semilocal functional has its own relaxations, and any other method is a single point on those of r²SCAN+rVV10. A film is a bulk cell, strained from its own composition's stress-free polar phase. This phase takes its lowest orientation on that plane in r²SCAN+rVV10, while the polar one that it's set against isn't turned. The other methods mostly keep that orientation, which needn't be their lowest. The nearest checks against measurements follow, for r²SCAN+rVV10. The tetragonal phase's energy over the monoclinic's at 0 K, against the heats of that change in hot HfO2 and ZrO2: 28% too high on 2 values (mark 30%); the change is 98% off. This missed our marks. Whether the dopants with which one lab found a high remanent polarisation (Y, La, Sr, Ba, Nd, Sm and Er) favour polar over monoclinic HfO2, at 6.25%, more than those with a low one (Al, Ga, In, Mg, Co and Ni): 42 of 42 pairs go the right way. This met our marks. The order within either group wasn't tested. Which way HfO2's phases move with more Y, Sr, Ba, Mg or Ce, against experiment: 5 of 6 go the right way. This met our marks. The wrong one is Mg's."], "members": [{"member": "n = 0 (Zr32O64)", "r²SCAN+rVV10": -26.5, "r²SCAN": -41.6, "PBEsol": -42.6, "LDA": -28.9, "HSE06": -49.4, "RPA@r²SCAN": -27.8}, {"member": "n = 1 (Zr30La2O63)", "r²SCAN+rVV10": -1.7, "r²SCAN": -14.2, "PBEsol": -15.2, "LDA": -2.0, "HSE06": -20.9}, {"member": "n = 2 (Zr28La4O62)", "note": "No value, as the polar phase relaxed to a structure nearer to the tetragonal phase."}], "agreement": {"margin": 2.0, "all methods": {"on_each_member's_sign": {"agree": 1, "disagree": 0, "too_close_to_tell": 1}, "on_each_pair's_order": {"agree": 1, "disagree": 0}}, "r²SCAN against r²SCAN+rVV10": {"on_each_member's_sign": {"agree": 1, "disagree": 0, "too_close_to_tell": 1}, "on_each_pair's_order": {"agree": 1, "disagree": 0}, "mean_difference": -13.8, "mean_absolute_difference_as_percent_of_the_mean_size": 97.9, "mean_absolute_difference_in_changes_between_members_as_percent_of_their_mean_size": 10.5}, "PBEsol against r²SCAN+rVV10": {"on_each_member's_sign": {"agree": 1, "disagree": 0, "too_close_to_tell": 1}, "on_each_pair's_order": {"agree": 1, "disagree": 0}, "mean_difference": -14.8, "mean_absolute_difference_as_percent_of_the_mean_size": 105.0, "mean_absolute_difference_in_changes_between_members_as_percent_of_their_mean_size": 10.5}, "LDA against r²SCAN+rVV10": {"on_each_member's_sign": {"agree": 1, "disagree": 0, "too_close_to_tell": 1}, "on_each_pair's_order": {"agree": 1, "disagree": 0}, "mean_difference": -1.35, "mean_absolute_difference_as_percent_of_the_mean_size": 9.6, "mean_absolute_difference_in_changes_between_members_as_percent_of_their_mean_size": 8.5}, "HSE06 against r²SCAN+rVV10": {"on_each_member's_sign": {"agree": 1, "disagree": 0, "too_close_to_tell": 1}, "on_each_pair's_order": {"agree": 1, "disagree": 0}, "mean_difference": -21.0, "mean_absolute_difference_as_percent_of_the_mean_size": 149.3, "mean_absolute_difference_in_changes_between_members_as_percent_of_their_mean_size": 14.9}}}, {"quantity": "the tetragonal (P4₂/nmc) phase's energy over that of the polar phase in the film's named orientation, in meV per formula unit", "methods_and_checks": ["DFT, from structures that the learned potential PET-MAD proposed. Each semilocal functional has its own relaxations, and any other method is a single point on those of r²SCAN+rVV10. A film is a bulk cell, strained from its own composition's stress-free polar phase. This phase takes its lowest orientation on that plane in r²SCAN+rVV10, while the polar one that it's set against isn't turned. The other methods mostly keep that orientation, which needn't be their lowest. The nearest checks against measurements follow, for r²SCAN+rVV10. The tetragonal phase's energy over the monoclinic's at 0 K, against the heats of that change in hot HfO2 and ZrO2: 28% too high on 2 values (mark 30%); the change is 98% off. This missed our marks. Whether the dopants with which one lab found a high remanent polarisation (Y, La, Sr, Ba, Nd, Sm and Er) favour polar over monoclinic HfO2, at 6.25%, more than those with a low one (Al, Ga, In, Mg, Co and Ni): 42 of 42 pairs go the right way. This met our marks. The order within either group wasn't tested. Which way HfO2's phases move with more Y, Sr, Ba, Mg or Ce, against experiment: 5 of 6 go the right way. This met our marks. The wrong one is Mg's."], "members": [{"member": "n = 0 (Zr32O64)", "r²SCAN+rVV10": 18.0, "r²SCAN": 23.3, "PBEsol": 15.4, "LDA": -4.6, "HSE06": 22.2, "RPA@r²SCAN": 14.2}, {"member": "n = 1 (Zr30La2O63)", "note": "Its own record lists a doubt. Of the Hf and Zr that could have eight bonds in the tetragonal cell, fewer keep them in r²SCAN (53%) than in r²SCAN+rVV10 (84%). So that cell has distorted there, and part of the difference between the functionals is one of structure.", "r²SCAN+rVV10": -5.1, "PBEsol": -7.3, "LDA": -23.3, "HSE06": -3.5}, {"member": "n = 2 (Zr28La4O62)", "note": "No value, as the polar phase relaxed to a structure nearer to the tetragonal phase."}]}, {"quantity": "the best-oriented polar phase's energy over that of the polar phase in the film's named orientation, in meV per formula unit", "methods_and_checks": ["DFT, from structures that the learned potential PET-MAD proposed. Each semilocal functional has its own relaxations, and any other method is a single point on those of r²SCAN+rVV10. A film is a bulk cell, strained from its own composition's stress-free polar phase. This phase takes its lowest orientation on that plane in r²SCAN+rVV10, while the polar one that it's set against isn't turned. The other methods mostly keep that orientation, which needn't be their lowest. The nearest checks against measurements follow, for r²SCAN+rVV10. The tetragonal phase's energy over the monoclinic's at 0 K, against the heats of that change in hot HfO2 and ZrO2: 28% too high on 2 values (mark 30%); the change is 98% off. This missed our marks. Whether the dopants with which one lab found a high remanent polarisation (Y, La, Sr, Ba, Nd, Sm and Er) favour polar over monoclinic HfO2, at 6.25%, more than those with a low one (Al, Ga, In, Mg, Co and Ni): 42 of 42 pairs go the right way. This met our marks. The order within either group wasn't tested. Which way HfO2's phases move with more Y, Sr, Ba, Mg or Ce, against experiment: 5 of 6 go the right way. This met our marks. The wrong one is Mg's."], "members": [{"member": "n = 0 (Zr32O64)", "r²SCAN+rVV10": -23.3, "r²SCAN": -21.9, "PBEsol": -22.2, "LDA": -24.1, "HSE06": -19.8, "RPA@r²SCAN": -14.3}, {"member": "n = 1 (Zr30La2O63)", "r²SCAN+rVV10": -22.6, "r²SCAN": -21.4, "PBEsol": -22.0, "LDA": -23.5, "HSE06": -21.2}, {"member": "n = 2 (Zr28La4O62)", "note": "No value, as the polar phase relaxed to a structure nearer to the tetragonal phase."}], "agreement": {"margin": 2.0, "all methods": {"on_each_member's_sign": {"agree": 2, "disagree": 0}, "on_each_pair's_order": {"agree": 0, "disagree": 0, "too_close_to_tell": 1}}, "r²SCAN against r²SCAN+rVV10": {"on_each_member's_sign": {"agree": 2, "disagree": 0}, "on_each_pair's_order": {"agree": 0, "disagree": 0, "too_close_to_tell": 1}, "mean_difference": 1.3, "mean_absolute_difference_as_percent_of_the_mean_size": 5.7, "mean_absolute_difference_in_changes_between_members_as_percent_of_their_mean_size": null}, "PBEsol against r²SCAN+rVV10": {"on_each_member's_sign": {"agree": 2, "disagree": 0}, "on_each_pair's_order": {"agree": 0, "disagree": 0, "too_close_to_tell": 1}, "mean_difference": 0.85, "mean_absolute_difference_as_percent_of_the_mean_size": 3.7, "mean_absolute_difference_in_changes_between_members_as_percent_of_their_mean_size": null}, "LDA against r²SCAN+rVV10": {"on_each_member's_sign": {"agree": 2, "disagree": 0}, "on_each_pair's_order": {"agree": 0, "disagree": 0, "too_close_to_tell": 1}, "mean_difference": -0.85, "mean_absolute_difference_as_percent_of_the_mean_size": 3.7, "mean_absolute_difference_in_changes_between_members_as_percent_of_their_mean_size": null}, "HSE06 against r²SCAN+rVV10": {"on_each_member's_sign": {"agree": 2, "disagree": 0}, "on_each_pair's_order": {"agree": 0, "disagree": 0, "too_close_to_tell": 1}, "mean_difference": 2.45, "mean_absolute_difference_as_percent_of_the_mean_size": 10.7, "mean_absolute_difference_in_changes_between_members_as_percent_of_their_mean_size": null}}}, {"quantity": "the polar phase's gap, in eV", "methods_and_checks": ["DFT, from structures that the learned potential PET-MAD proposed. Each semilocal functional has its own relaxations, and any other method is a single point on those of r²SCAN+rVV10. A film is a bulk cell, strained from its own composition's stress-free polar phase. The gap counts a defect's level. The nearest checks against measurements follow. The HSE06 gap, against a film of Hf0.5Zr0.5O2: 6% too high on 1 value (mark 10%). This met our marks."], "members": [{"member": "n = 0 (Zr32O64)", "r²SCAN+rVV10": 4.37, "r²SCAN": 4.37, "PBEsol": 3.82, "LDA": 3.86, "HSE06": 5.49, "G₀W₀@r²SCAN": 5.78}, {"member": "n = 1 (Zr30La2O63)", "r²SCAN+rVV10": 3.93, "r²SCAN": 3.95, "PBEsol": 3.44, "LDA": 3.43, "HSE06": 5.0}, {"member": "n = 2 (Zr28La4O62)", "note": "No value, as the polar phase relaxed to a structure nearer to the tetragonal phase."}], "agreement": {"margin": 0.03, "all methods": {"on_each_member's_sign": {"agree": 2, "disagree": 0}, "on_each_pair's_order": {"agree": 1, "disagree": 0}}, "r²SCAN against r²SCAN+rVV10": {"on_each_member's_sign": {"agree": 2, "disagree": 0}, "on_each_pair's_order": {"agree": 1, "disagree": 0}, "mean_difference": 0.01, "mean_absolute_difference_as_percent_of_the_mean_size": 0.2, "mean_absolute_difference_in_changes_between_members_as_percent_of_their_mean_size": 4.5}, "PBEsol against r²SCAN+rVV10": {"on_each_member's_sign": {"agree": 2, "disagree": 0}, "on_each_pair's_order": {"agree": 1, "disagree": 0}, "mean_difference": -0.52, "mean_absolute_difference_as_percent_of_the_mean_size": 12.5, "mean_absolute_difference_in_changes_between_members_as_percent_of_their_mean_size": 13.6}, "LDA against r²SCAN+rVV10": {"on_each_member's_sign": {"agree": 2, "disagree": 0}, "on_each_pair's_order": {"agree": 1, "disagree": 0}, "mean_difference": -0.505, "mean_absolute_difference_as_percent_of_the_mean_size": 12.2, "mean_absolute_difference_in_changes_between_members_as_percent_of_their_mean_size": 2.3}, "HSE06 against r²SCAN+rVV10": {"on_each_member's_sign": {"agree": 2, "disagree": 0}, "on_each_pair's_order": {"agree": 1, "disagree": 0}, "mean_difference": 1.09, "mean_absolute_difference_as_percent_of_the_mean_size": 26.4, "mean_absolute_difference_in_changes_between_members_as_percent_of_their_mean_size": 11.4}}}, {"quantity": "the barrier to uniform reversal across the cation planes, in meV per formula unit", "methods_and_checks": ["DFT, from structures that the learned potential PET-MAD proposed. Each semilocal functional has its own relaxations, and any other method is a single point on those of r²SCAN+rVV10. A film is a bulk cell, strained from its own composition's stress-free polar phase. A barrier is its top over the starting state, so it leaves out the larger climb from any lower structure on the way. Barriers have no measured values. The nearest checks against measurements follow, for r²SCAN+rVV10. The steepest slope of a uniform reversal's energy against its polarisation, on the route where it's least, against the coercive fields along c of (111) HfO2 films with Ce, Y or Zr: 7.7 times as large on 5 values (mark 50%). This missed our marks. Films switch by nuclei and moving walls."], "members": [{"member": "n = 0 (Zr32O64)", "note": "Its own record lists a doubt. In LDA the band across the cation planes settled on another way than in r²SCAN+rVV10, so its top (114.5 meV per formula unit) isn't counted as this route's barrier.", "r²SCAN+rVV10": 123.2, "r²SCAN": 132.4, "PBEsol": 130.0, "HSE06": 152.2, "RPA@r²SCAN": 143.8}, {"member": "n = 1 (Zr30La2O63)", "r²SCAN+rVV10": 115.6, "r²SCAN": 122.9, "PBEsol": 118.1, "LDA": 121.6, "HSE06": 138.8}, {"member": "n = 2 (Zr28La4O62)", "note": "No value, as the polar phase relaxed to a structure nearer to the tetragonal phase."}], "agreement": {"margin": 2.0, "all methods": {"on_each_member's_sign": {"agree": 2, "disagree": 0}, "on_each_pair's_order": {"agree": 1, "disagree": 0}}, "r²SCAN against r²SCAN+rVV10": {"on_each_member's_sign": {"agree": 2, "disagree": 0}, "on_each_pair's_order": {"agree": 1, "disagree": 0}, "mean_difference": 8.25, "mean_absolute_difference_as_percent_of_the_mean_size": 6.9, "mean_absolute_difference_in_changes_between_members_as_percent_of_their_mean_size": 25.0}, "PBEsol against r²SCAN+rVV10": {"on_each_member's_sign": {"agree": 2, "disagree": 0}, "on_each_pair's_order": {"agree": 1, "disagree": 0}, "mean_difference": 4.65, "mean_absolute_difference_as_percent_of_the_mean_size": 3.9, "mean_absolute_difference_in_changes_between_members_as_percent_of_their_mean_size": 56.6}, "HSE06 against r²SCAN+rVV10": {"on_each_member's_sign": {"agree": 2, "disagree": 0}, "on_each_pair's_order": {"agree": 1, "disagree": 0}, "mean_difference": 26.1, "mean_absolute_difference_as_percent_of_the_mean_size": 21.9, "mean_absolute_difference_in_changes_between_members_as_percent_of_their_mean_size": 76.3}}}, {"quantity": "the barrier on the lowest free path found, in meV per formula unit", "methods_and_checks": ["DFT, from structures that the learned potential PET-MAD proposed. Each semilocal functional has its own relaxations, and any other method is a single point on those of r²SCAN+rVV10. A film is a bulk cell, strained from its own composition's stress-free polar phase. A barrier is its top over the starting state, so it leaves out the larger climb from any lower structure on the way. On a free path the rows of atoms needn't reverse in step, so its barrier depends on the cell's size. The main method is r²SCAN+rVV10. The other methods have only the saddle that is highest in the main one. Barriers have no measured values. The nearest checks against measurements follow, for r²SCAN+rVV10. The steepest slope of a uniform reversal's energy against its polarisation, on the route where it's least, against the coercive fields along c of (111) HfO2 films with Ce, Y or Zr: 7.7 times as large on 5 values (mark 50%). This missed our marks. Films switch by nuclei and moving walls."], "members": [{"member": "n = 0 (Zr32O64)", "note": "Its own record lists a doubt. In PET-MAD the free path passes through a structure 31 meV per formula unit below both polar states. The barrier that is given counts from the start, and the climb out of that structure is larger.", "r²SCAN+rVV10": 27.7, "r²SCAN": 27.8, "PBEsol": 25.8, "LDA": 29.5, "HSE06": 31.3}, {"member": "n = 1 (Zr30La2O63)", "note": "Not every route had a reversed state to search towards.", "r²SCAN+rVV10": 25.6, "r²SCAN": 30.5, "PBEsol": 28.2, "LDA": 27.4, "HSE06": 36.9}, {"member": "n = 2 (Zr28La4O62)", "note": "No value, as the polar phase relaxed to a structure nearer to the tetragonal phase."}], "agreement": {"margin": 2.0, "all methods": {"on_each_member's_sign": {"agree": 2, "disagree": 0}, "on_each_pair's_order": {"agree": 0, "disagree": 1}}, "r²SCAN against r²SCAN+rVV10": {"on_each_member's_sign": {"agree": 2, "disagree": 0}, "on_each_pair's_order": {"agree": 0, "disagree": 1}, "mean_difference": 2.5, "mean_absolute_difference_as_percent_of_the_mean_size": 9.4, "mean_absolute_difference_in_changes_between_members_as_percent_of_their_mean_size": 228.6}, "PBEsol against r²SCAN+rVV10": {"on_each_member's_sign": {"agree": 2, "disagree": 0}, "on_each_pair's_order": {"agree": 0, "disagree": 1}, "mean_difference": 0.35, "mean_absolute_difference_as_percent_of_the_mean_size": 8.4, "mean_absolute_difference_in_changes_between_members_as_percent_of_their_mean_size": 214.3}, "LDA against r²SCAN+rVV10": {"on_each_member's_sign": {"agree": 2, "disagree": 0}, "on_each_pair's_order": {"agree": 1, "disagree": 0}, "mean_difference": 1.8, "mean_absolute_difference_as_percent_of_the_mean_size": 6.8, "mean_absolute_difference_in_changes_between_members_as_percent_of_their_mean_size": 0.0}, "HSE06 against r²SCAN+rVV10": {"on_each_member's_sign": {"agree": 2, "disagree": 0}, "on_each_pair's_order": {"agree": 0, "disagree": 1}, "mean_difference": 7.45, "mean_absolute_difference_as_percent_of_the_mean_size": 28.0, "mean_absolute_difference_in_changes_between_members_as_percent_of_their_mean_size": 366.7}}}, {"quantity": "the polarisation that reverses across the cation planes, in μC/cm²", "methods_and_checks": ["DFT, from structures that the learned potential PET-MAD proposed. Each semilocal functional has its own relaxations, and any other method is a single point on those of r²SCAN+rVV10. A film is a bulk cell, strained from its own composition's stress-free polar phase. The nearest checks against measurements follow, for r²SCAN+rVV10. The polarisation by the tetragonal route, against spontaneous ones inferred from Y-doped HfO2 films: 12% off on 3 values (mark 20%). This met our marks. That polarisation, against √3 times the remanent one of (111) HfO2 films with Ce, Y or Zr: 2.1 times as large on 5 values (mark 20%); the changes are 46% off; 2 of 2 go the right way. This missed our marks. A remanent value counts only the part of a film that is polar and switches."], "members": [{"member": "n = 0 (Zr32O64)", "r²SCAN+rVV10": 64.4, "r²SCAN": 65.3, "PBEsol": 64.7, "LDA": 65.6}, {"member": "n = 1 (Zr30La2O63)", "r²SCAN+rVV10": 63.5, "r²SCAN": 64.7, "PBEsol": 64.7, "LDA": 65.9}, {"member": "n = 2 (Zr28La4O62)", "note": "No value, as the polar phase relaxed to a structure nearer to the tetragonal phase."}], "agreement": {"margin": 0.3, "all methods": {"on_each_member's_sign": {"agree": 2, "disagree": 0}, "on_each_pair's_order": {"agree": 0, "disagree": 0, "too_close_to_tell": 1}}, "r²SCAN against r²SCAN+rVV10": {"on_each_member's_sign": {"agree": 2, "disagree": 0}, "on_each_pair's_order": {"agree": 1, "disagree": 0}, "mean_difference": 1.05, "mean_absolute_difference_as_percent_of_the_mean_size": 1.6, "mean_absolute_difference_in_changes_between_members_as_percent_of_their_mean_size": 33.3}, "PBEsol against r²SCAN+rVV10": {"on_each_member's_sign": {"agree": 2, "disagree": 0}, "on_each_pair's_order": {"agree": 0, "disagree": 0, "too_close_to_tell": 1}, "mean_difference": 0.75, "mean_absolute_difference_as_percent_of_the_mean_size": 1.2, "mean_absolute_difference_in_changes_between_members_as_percent_of_their_mean_size": 100.0}, "LDA against r²SCAN+rVV10": {"on_each_member's_sign": {"agree": 2, "disagree": 0}, "on_each_pair's_order": {"agree": 0, "disagree": 0, "too_close_to_tell": 1}, "mean_difference": 1.8, "mean_absolute_difference_as_percent_of_the_mean_size": 2.8, "mean_absolute_difference_in_changes_between_members_as_percent_of_their_mean_size": 133.3}}}]}